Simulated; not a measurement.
{"property": "adsorption energy", "adsorbate": "MeOH", "adsorbate_name": "methanol", "adsorbate_formula": "CH4O", "surface": "bare Pt(111)", "series": ["Adsorption of water and the alcohols, ROH, on bare Pt(111), changing the group R", "Adsorption of MeOH on the close-packed faces of bare metals, changing the metal"], "definition": "The energy of the slab with one adsorbate, less those of the relaxed clean slab and the free adsorbate, so that a negative one means binding. It has no zero-point, thermal or spin–orbit term.", "method": "Plane-wave PAW DFT, with a dipole correction and Gaussian smearing of 0.2 eV, extrapolated to none. r²SCAN+rVV10 relaxed the slabs at a cutoff of 570 eV with a Γ-centred 3×3 mesh. rev-vdW-DF2, vdW-DF2 and RPBE each relaxed the lowest structure and its references again, with no search of its own (so a looser form may be lower in it) and with the slab scaled to its own lattice, at 510 eV (570 for vdW-DF2). The free adsorbate is in a box, at Γ with 0.01 eV of smearing. The DFT code's cutoffs are the middle of a smooth edge, and its single points have its search for lower electronic states. The slab's runs have no spin.", "slab": "The slab was cut from the bulk crystal, with 4 atomic layers. The lowest 2 are held at the bulk's places. Its cell has 64 Pt, and one adsorbate on one side, which is 0.94 per nm².", "search": "The learned potential PET-MAD with D3 and another learned potential proposed poses from 208 starts and 48 further moves. DFT took a few steps in 10 trials, and went on to relax 5. The search was for the whole molecule, and didn't look for its reactions, whose products may lie much lower. Starts were put in contact, so a barrier may lie between the gas and a structure here.", "known_errors": "Against 16 measured energies of NH₃ and small organic molecules on Cu, Ag, Au and Pt, r²SCAN+rVV10 failed our check. It missed them by 0.22 eV on average (31% of their mean), always binding too strongly, and changes between like cases by 0.22 eV (42%). The other methods' errors in the energies were 11% in rev-vdW-DF2, 34% in vdW-DF2 and 55% in RPBE (4 cases). Against the RPA on its own structures, on Cu, Ru, Mo and TiN, r²SCAN+rVV10 bound molecules more strongly by 0.42 eV on average (44%, in 38 cases), and atoms and radicals by 0.45 eV (12%, in 17). rev-vdW-DF2 did so by 21% and 13%. In 70 random cases, two searches that were at least as thorough as this one differed by over 0.05 eV in five (by up to 1.2 eV, or about 50%), and in a sixth only one of them found a minimum with the molecule whole. So a lower structure is missed in a few per cent or more. In 25 cases, 1.3 to 2 times the area moved the energy by 0.02 eV on average (1%), and 0.19 at most. On ten metallic faces two more held layers moved CO's and O's energies by 0.06 eV on average (2%), and by 0.13 at most.", "notes": ["The energies here count from the unsheared slab, with the crystal's own stacking."], "adsorption_energy_eV": {"r²SCAN+rVV10": -0.71, "rev-vdW-DF2": -0.56, "vdW-DF2": -0.44, "RPBE": -0.04}, "agreement": "The 4 functionals agree on the sign. They span 0.67 eV, or 94% of r²SCAN+rVV10's value.", "in_r²SCAN+rVV10": {"geometry": {"about": "A bond here is a distance within 0.4 Å of the sum of two covalent radii, or 0.3 Å with H.", "binding": "Its O is bonded to 1 Pt of the surface.", "bonds_to_the_surface": {"adsorbate O (which had bonds to 1 C and 1 H) to surface Pt": {"ang": [2.27], "bond_index_ICOBI": [0.19]}}, "height_of_its_lowest_O_over_the_outermost_Pt_ang": 2.3, "its_most_changed_bonds_free_and_adsorbed_ang": {"C–O": [[1.42, 1.443]], "O–H": [[0.96, 0.968]], "C–H": [[1.095, 1.091], [1.095, 1.094], [1.088, 1.088]]}, "angles_free_and_adsorbed_deg": {"at its bonded O": [[108.1], [109.2]]}, "largest_move_in_the_slab_but_for_H_ang": {"Pt": 0.05}, "shortest_distance_to_its_periodic_images_ang": 8.35}, "parts_of_the_energy_eV": {"straining_the_slab": 0.02, "straining_the_adsorbate": 0.02, "joining_the_two_in_those_shapes": -0.75}, "rVV10's_term_within_the_whole_eV": -0.25, "bader_charges_e": {"net_on_the_adsorbate's_atoms": 0.11, "at_its_closest_bonds_before_and_after": {"adsorbate O (which had bonds to 1 C and 1 H)": [-1.11, -1.08], "surface Pt": [-0.05, 0.11]}}, "dipole_of_the_free_adsorbate_debye": 1.6, "work_function_clean_and_covered_eV": [5.82, 4.99], "d_band_centre_of_the_clean_site_from_the_fermi_level_eV": {"Pt": -2.36}, "vibrations": {"about": "Harmonic and unscaled. The slab is fixed. Modes against the surface are rough, and those under 100 cm⁻¹ aren't listed.", "free_per_cm": [3829, 3113, 3035, 2982, 1507, 1494, 1472, 1373, 1172, 1082, 1041, 301], "adsorbed_per_cm": [3690, 3129, 3085, 2994, 1476, 1469, 1447, 1335, 1159, 1070, 979, 551, 254, 188, 166], "change_of_zero_point_energy_on_adsorption_eV": 0.05}, "structure": {"about": "In Å, from the slab's nearest atom, with z along the outward normal.", "cell_ang": [[11.102, 0.0, 0.0], [-5.551, 9.615, 0.0], [0.0, 0.0, 24.0]], "adsorbate": ["C 0.90 0.68 3.00", "O -0.16 0.04 2.26", "H 1.05 1.71 2.66", "H 0.65 0.66 4.07", "H 1.80 0.10 2.82", "H -0.97 0.55 2.36"], "nearest_atoms_of_the_slab": ["Pt 0.00 0.00 0.00", "Pt 1.39 2.44 -0.05", "Pt 2.79 0.01 -0.05", "Pt -2.81 0.01 -0.05", "Pt -1.41 2.43 -0.04", "Pt -1.41 -2.41 -0.05", "Pt 1.39 -2.42 -0.04", "Pt 4.16 2.41 -0.04", "Pt -0.01 4.82 -0.04", "Pt -4.17 2.41 -0.04"]}}, "as_the_other_functionals_relaxed_it": {"rev-vdW-DF2": {"lattice_longer_by_percent": 0.7, "bond_from_its_O_to_Pt_ang": 2.32}, "vdW-DF2": {"lattice_longer_by_percent": 4.9, "binding": "Its O is near enough to the surface's Pt for a long or partial bond.", "distance_from_its_O_to_Pt_ang": 2.48}, "RPBE": {"lattice_longer_by_percent": 1.7, "binding": "No atom of it is within bonding distance of the surface, and it has no ordinary hydrogen bond.", "distance_from_its_O_to_Pt_ang": 2.81}}, "orbital_levels_from_the_vacuum_eV": {"about": "An empty level within 1.2 eV of the vacuum is left out.", "r²SCAN+rVV10": {"free_adsorbate": {"highest_filled": -6.6}}}, "runs_below": "They are those on the slab with its adsorbate, and any that ran out of memory. The references' had like inputs, and are left out with their warnings. The first steps were stopped after six on purpose, which the DFT code can call a failure.", "run_times": ["relaxations with a learned potential, and not DFT (70 atoms): 13 s on one shared H100.", "search for poses with the learned potential PET-MAD-S 1.6.0 and D3 (70 atoms): 948 s on 16 vCPUs (AMD EPYC).", "r²SCAN+rVV10 first steps from several poses in the DFT code, 3 runs (70 atoms): 1,341 to 2,476 s each on 8 vCPUs (AMD EPYC).", "r²SCAN+rVV10 relaxation, 4 runs (70 atoms): 783 to 1,054 s each on 8 vCPUs (AMD EPYC, Intel Xeon).", "r²SCAN+rVV10 forces at displaced structures, for vibrations, in the DFT code (70 atoms): 6,073 s on 8 vCPUs (AMD EPYC).", "r²SCAN+rVV10 single point (70 atoms): 1,068 s on 8 vCPUs (AMD EPYC).", "rev-vdW-DF2 relaxation (70 atoms): 401 s on 8 vCPUs (AMD EPYC).", "rev-vdW-DF2 single point (70 atoms): 166 s on 8 vCPUs (AMD EPYC).", "vdW-DF2 relaxation (70 atoms): 350 s on 8 vCPUs (AMD EPYC).", "vdW-DF2 single point (70 atoms): 174 s on 8 vCPUs (AMD EPYC).", "RPBE relaxation (70 atoms): 797 s on 8 vCPUs (AMD EPYC).", "RPBE single point (70 atoms): 146 s on 8 vCPUs (AMD EPYC)."]}